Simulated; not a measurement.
{"series": "Wet etching by HF, with 3 further water molecules: Si(NH₂)₃ bound to N", "what_changes": "the group that leaves", "about": "These values are gathered from the members' own records, and the series may have further members that aren't given here. A pair of members is compared in the methods that have both. The methods disagree on it if two put it in opposite orders, each by more than any stated margin, and it's otherwise too close to tell if one is within that margin. Signs are counted likewise. A percentage is null where the mean size is within the margin. Agreement between methods doesn't show that they're right.", "quantities": [{"quantity": "the free-energy barrier at 25 °C, in kJ/mol, as the largest rise from the separate reactants, their complex or an intermediate", "methods_and_checks": ["Each cluster is a free molecule, whose name gives the bond that breaks after a dash, or as atoms 1 and 2 of its SMILES, and one step's rate isn't a film's etch rate. The functionals' values are def2-TZVPD single points by PySCF 2.15.1, in SMD water unless another continuum is named, on B3LYP-D4's structures, which a learned potential proposed, and with B3LYP-D4's vibrations. Any CCSD(T) is Psi4 1.11's DLPNO, with MP2's correction to the basis limit and ωB97M-V's solvation. The separate reactants are the cluster alone, and the etchant with its waters, each at 1 mol/L but for water, which is pure. Every method's barrier is along the path whose top is the lowest found by ωB97M-V, though it may start from a minimum beside that path, and every method's highest free energy is on that same path, which needn't be the lowest by the other methods. These calculations missed their check against measurements. ωB97M-V's barriers are 13 kJ/mol (17%) off on average for molecules in water, and order 49 of 53 clearly different pairs rightly, but its differences are about as far off as the measured ones are large. Against films' etch rates it's 27 kJ/mol (30%) off for Si, Ge and their compounds, and 44 (54%) too low for metals' oxides. It orders only 24 of 35 clear pairs of films rightly, and wrongly makes nitride faster than silica in dilute HF, and Ge slower than Si in H₂O₂."]}, {"quantity": "the path's highest free energy above the separate reactants at 25 °C, in kJ/mol", "methods_and_checks": ["Each cluster is a free molecule, whose name gives the bond that breaks after a dash, or as atoms 1 and 2 of its SMILES, and one step's rate isn't a film's etch rate. The functionals' values are def2-TZVPD single points by PySCF 2.15.1, in SMD water unless another continuum is named, on B3LYP-D4's structures, which a learned potential proposed, and with B3LYP-D4's vibrations. Any CCSD(T) is Psi4 1.11's DLPNO, with MP2's correction to the basis limit and ωB97M-V's solvation. The separate reactants are the cluster alone, and the etchant with its waters, each at 1 mol/L but for water, which is pure. Every method's barrier is along the path whose top is the lowest found by ωB97M-V, though it may start from a minimum beside that path, and every method's highest free energy is on that same path, which needn't be the lowest by the other methods. These calculations missed their check against measurements. ωB97M-V's barriers are 13 kJ/mol (17%) off on average for molecules in water, and order 49 of 53 clearly different pairs rightly, but its differences are about as far off as the measured ones are large. Against films' etch rates it's 27 kJ/mol (30%) off for Si, Ge and their compounds, and 44 (54%) too low for metals' oxides. It orders only 24 of 35 clear pairs of films rightly, and wrongly makes nitride faster than silica in dilute HF, and Ge slower than Si in H₂O₂."], "members": [{"member": "Si(NH₂)₃–NH₂", "ωB97M-V": 5.6, "PBE0-D3(BJ)": 9.3, "r²SCAN-D4": 3.0, "LC-ωPBE-D3(BJ)": 5.8, "CCSD(T)": 11.4, "ωB97M-V in C-PCM": 18.0}, {"member": "Si(NH₂)₃–NHSiH₃", "ωB97M-V": 12.2, "PBE0-D3(BJ)": 12.6, "r²SCAN-D4": 5.3, "LC-ωPBE-D3(BJ)": 8.5, "CCSD(T)": 17.4, "ωB97M-V in C-PCM": 23.1}, {"member": "Si(NH₂)₃–N(SiH₃)₂", "ωB97M-V": 23.9, "PBE0-D3(BJ)": 22.8, "r²SCAN-D4": 10.9, "LC-ωPBE-D3(BJ)": 21.0, "CCSD(T)": 32.4, "ωB97M-V in C-PCM": 32.0}, {"member": "Si(NH₂)₃–NHSi(NH₂)₃", "ωB97M-V": 16.9, "PBE0-D3(BJ)": 14.1, "r²SCAN-D4": 10.9, "LC-ωPBE-D3(BJ)": 15.9, "ωB97M-V in C-PCM": 25.6}, {"member": "Si(NH₂)₃–NHSi(OH)₃", "ωB97M-V": 4.9, "PBE0-D3(BJ)": 10.0, "r²SCAN-D4": 3.1, "LC-ωPBE-D3(BJ)": 5.7, "ωB97M-V in C-PCM": 8.3}, {"member": "Si(NH₂)₃–NHSiF₃", "ωB97M-V": 31.7, "PBE0-D3(BJ)": 34.3, "r²SCAN-D4": 21.5, "LC-ωPBE-D3(BJ)": 32.0, "ωB97M-V in C-PCM": 38.1}, {"member": "Si(NH₂)₃–NHSi(CH₃)₃", "ωB97M-V": 7.5, "PBE0-D3(BJ)": 10.0, "r²SCAN-D4": 4.1, "LC-ωPBE-D3(BJ)": 5.8, "ωB97M-V in C-PCM": 21.6}, {"member": "Si(NH₂)₃–NHCH₃", "ωB97M-V": 0.4, "PBE0-D3(BJ)": 5.8, "r²SCAN-D4": -1.0, "LC-ωPBE-D3(BJ)": -0.3, "CCSD(T)": 4.7, "ωB97M-V in C-PCM": 18.1}, {"member": "Si(NH₂)₃–N(CH₃)₂", "ωB97M-V": -8.0, "PBE0-D3(BJ)": -0.6, "r²SCAN-D4": -8.6, "LC-ωPBE-D3(BJ)": -9.1, "ωB97M-V in C-PCM": 8.8}, {"member": "Si(NH₂)₃–N(CH₃)SiH₃", "ωB97M-V": 13.0, "PBE0-D3(BJ)": 17.0, "r²SCAN-D4": 11.4, "LC-ωPBE-D3(BJ)": 12.8, "ωB97M-V in C-PCM": 27.7}, {"member": "Si(NH₂)₃–NHBH₂", "ωB97M-V": 36.1, "PBE0-D3(BJ)": 36.8, "r²SCAN-D4": 20.9, "LC-ωPBE-D3(BJ)": 32.5, "CCSD(T)": 42.5, "ωB97M-V in C-PCM": 44.4}], "agreement": {"margin": 4.0, "all methods": {"on_each_member's_sign": {"agree": 7, "disagree": 1, "too_close_to_tell": 3}, "on_each_pair's_order": {"agree": 38, "disagree": 1, "too_close_to_tell": 16}}, "PBE0-D3(BJ) against ωB97M-V": {"on_each_member's_sign": {"agree": 9, "disagree": 0, "too_close_to_tell": 2}, "on_each_pair's_order": {"agree": 44, "disagree": 0, "too_close_to_tell": 11}, "mean_difference": 2.54, "mean_absolute_difference_as_percent_of_the_mean_size": 22.3, "mean_absolute_difference_in_changes_between_members_as_percent_of_their_mean_size": 23.0}, "r²SCAN-D4 against ωB97M-V": {"on_each_member's_sign": {"agree": 8, "disagree": 0, "too_close_to_tell": 3}, "on_each_pair's_order": {"agree": 43, "disagree": 0, "too_close_to_tell": 12}, "mean_difference": -5.7, "mean_absolute_difference_as_percent_of_the_mean_size": 39.1, "mean_absolute_difference_in_changes_between_members_as_percent_of_their_mean_size": 36.9}, "LC-ωPBE-D3(BJ) against ωB97M-V": {"on_each_member's_sign": {"agree": 10, "disagree": 0, "too_close_to_tell": 1}, "on_each_pair's_order": {"agree": 46, "disagree": 0, "too_close_to_tell": 9}, "mean_difference": -1.24, "mean_absolute_difference_as_percent_of_the_mean_size": 10.1, "mean_absolute_difference_in_changes_between_members_as_percent_of_their_mean_size": 11.8}, "ωB97M-V in C-PCM against ωB97M-V": {"on_each_member's_sign": {"agree": 9, "disagree": 1, "too_close_to_tell": 1}, "on_each_pair's_order": {"agree": 43, "disagree": 1, "too_close_to_tell": 11}, "mean_difference": 11.0, "mean_absolute_difference_as_percent_of_the_mean_size": 75.8, "mean_absolute_difference_in_changes_between_members_as_percent_of_their_mean_size": 34.4}, "CCSD(T) against ωB97M-V": {"on_each_member's_sign": {"agree": 4, "disagree": 0, "too_close_to_tell": 1}, "on_each_pair's_order": {"agree": 10, "disagree": 0}, "mean_difference": 6.04, "mean_absolute_difference_as_percent_of_the_mean_size": 38.6, "mean_absolute_difference_in_changes_between_members_as_percent_of_their_mean_size": 10.7}}}, {"quantity": "the free energy of the whole reaction with the neutral reagent, between separate molecules with no explicit water at 25 °C, in kJ/mol", "methods_and_checks": ["Each cluster is a free molecule, whose name gives the bond that breaks after a dash, or as atoms 1 and 2 of its SMILES, and one step's rate isn't a film's etch rate. The functionals' values are def2-TZVPD single points by PySCF 2.15.1, in SMD water unless another continuum is named, on B3LYP-D4's structures, which a learned potential proposed, and with B3LYP-D4's vibrations. Any CCSD(T) is Psi4 1.11's DLPNO, with MP2's correction to the basis limit and ωB97M-V's solvation. The separate reactants are the cluster alone, and the etchant with its waters, each at 1 mol/L but for water, which is pure.", "Against eight measured equilibria, ωB97M-V's net reactions are 28 kJ/mol (109%) too favourable for the four in which HF replaces a borate's OH, and 6 (47%) off on average for the rest.", "Against the NBS tables (Wagman et al., J. Phys. Chem. Ref. Data 11, Suppl. 2, 1982), ωB97M-V in SMD hydrates a lone HF 14 kJ/mol (43%) too weakly, and a water 4 kJ/mol (16%) too strongly, which by itself makes the side with HF too high."], "members": [{"member": "Si(NH₂)₃–NH₂", "ωB97M-V": -97.4, "PBE0-D3(BJ)": -93.3, "r²SCAN-D4": -100.8, "LC-ωPBE-D3(BJ)": -94.6, "CCSD(T)": -95.3, "ωB97M-V in C-PCM": -98.0}, {"member": "Si(NH₂)₃–NHSiH₃", "ωB97M-V": -86.1, "PBE0-D3(BJ)": -81.1, "r²SCAN-D4": -89.2, "LC-ωPBE-D3(BJ)": -81.9, "CCSD(T)": -83.0, "ωB97M-V in C-PCM": -86.6}, {"member": "Si(NH₂)₃–N(SiH₃)₂", "ωB97M-V": -86.0, "PBE0-D3(BJ)": -80.4, "r²SCAN-D4": -90.2, "LC-ωPBE-D3(BJ)": -79.3, "CCSD(T)": -84.6, "ωB97M-V in C-PCM": -86.5}, {"member": "Si(NH₂)₃–NHSi(NH₂)₃", "ωB97M-V": -89.8, "PBE0-D3(BJ)": -84.8, "r²SCAN-D4": -93.2, "LC-ωPBE-D3(BJ)": -85.2, "CCSD(T)": -87.9, "ωB97M-V in C-PCM": -91.3}, {"member": "Si(NH₂)₃–NHSi(OH)₃", "ωB97M-V": -85.6, "PBE0-D3(BJ)": -76.2, "r²SCAN-D4": -85.2, "LC-ωPBE-D3(BJ)": -79.8, "CCSD(T)": -83.1, "ωB97M-V in C-PCM": -86.9}, {"member": "Si(NH₂)₃–NHSiF₃", "ωB97M-V": -84.9, "PBE0-D3(BJ)": -80.5, "r²SCAN-D4": -87.7, "LC-ωPBE-D3(BJ)": -81.5, "CCSD(T)": -83.6, "ωB97M-V in C-PCM": -85.7}, {"member": "Si(NH₂)₃–NHSi(CH₃)₃", "ωB97M-V": -88.1, "PBE0-D3(BJ)": -83.1, "r²SCAN-D4": -92.2, "LC-ωPBE-D3(BJ)": -83.0, "CCSD(T)": -85.9, "ωB97M-V in C-PCM": -90.5}, {"member": "Si(NH₂)₃–NHCH₃", "ωB97M-V": -103.1, "PBE0-D3(BJ)": -98.7, "r²SCAN-D4": -106.6, "LC-ωPBE-D3(BJ)": -99.7, "CCSD(T)": -100.8, "ωB97M-V in C-PCM": -98.2}, {"member": "Si(NH₂)₃–N(CH₃)₂", "ωB97M-V": -114.5, "PBE0-D3(BJ)": -110.3, "r²SCAN-D4": -118.9, "LC-ωPBE-D3(BJ)": -110.7, "CCSD(T)": -112.0, "ωB97M-V in C-PCM": -104.2}, {"member": "Si(NH₂)₃–N(CH₃)SiH₃", "ωB97M-V": -94.9, "PBE0-D3(BJ)": -90.9, "r²SCAN-D4": -99.5, "LC-ωPBE-D3(BJ)": -90.4, "CCSD(T)": -92.3, "ωB97M-V in C-PCM": -93.7}, {"member": "Si(NH₂)₃–NHBH₂", "ωB97M-V": -103.5, "PBE0-D3(BJ)": -99.4, "r²SCAN-D4": -107.2, "LC-ωPBE-D3(BJ)": -101.6, "CCSD(T)": -100.2, "ωB97M-V in C-PCM": -104.1}], "agreement": {"margin": 4.0, "all methods": {"on_each_member's_sign": {"agree": 11, "disagree": 0}, "on_each_pair's_order": {"agree": 35, "disagree": 0, "too_close_to_tell": 20}}, "PBE0-D3(BJ) against ωB97M-V": {"on_each_member's_sign": {"agree": 11, "disagree": 0}, "on_each_pair's_order": {"agree": 40, "disagree": 0, "too_close_to_tell": 15}, "mean_difference": 5.02, "mean_absolute_difference_as_percent_of_the_mean_size": 5.3, "mean_absolute_difference_in_changes_between_members_as_percent_of_their_mean_size": 12.6}, "r²SCAN-D4 against ωB97M-V": {"on_each_member's_sign": {"agree": 11, "disagree": 0}, "on_each_pair's_order": {"agree": 40, "disagree": 0, "too_close_to_tell": 15}, "mean_difference": -3.35, "mean_absolute_difference_as_percent_of_the_mean_size": 3.6, "mean_absolute_difference_in_changes_between_members_as_percent_of_their_mean_size": 12.1}, "LC-ωPBE-D3(BJ) against ωB97M-V": {"on_each_member's_sign": {"agree": 11, "disagree": 0}, "on_each_pair's_order": {"agree": 39, "disagree": 0, "too_close_to_tell": 16}, "mean_difference": 4.2, "mean_absolute_difference_as_percent_of_the_mean_size": 4.5, "mean_absolute_difference_in_changes_between_members_as_percent_of_their_mean_size": 14.7}, "CCSD(T) against ωB97M-V": {"on_each_member's_sign": {"agree": 11, "disagree": 0}, "on_each_pair's_order": {"agree": 40, "disagree": 0, "too_close_to_tell": 15}, "mean_difference": 2.29, "mean_absolute_difference_as_percent_of_the_mean_size": 2.4, "mean_absolute_difference_in_changes_between_members_as_percent_of_their_mean_size": 6.7}, "ωB97M-V in C-PCM against ωB97M-V": {"on_each_member's_sign": {"agree": 11, "disagree": 0}, "on_each_pair's_order": {"agree": 36, "disagree": 0, "too_close_to_tell": 19}, "mean_difference": 0.745, "mean_absolute_difference_as_percent_of_the_mean_size": 2.4, "mean_absolute_difference_in_changes_between_members_as_percent_of_their_mean_size": 32.4}}}]}